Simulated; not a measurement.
{"formula": "Li3PaTe4", "space_group": "P2/c", "property": "orbital make-up of the electronic states", "method": {"name": "r²SCAN+rVV10, with Löwdin's projections of the states", "program": "our DFT code", "known_error": "In our tests on 61 crystals, our DFT code and VASP agreed within 0.05 eV on a centre and 1 point on a share nine times in ten, but another choice of orbitals often changes a share by 10 to 60% of itself, and typically moves a centre by 0.1 eV, or by 0.3 for an early metal's d and 0.7 for a metal's p."}, "notes": ["Our DFT code projects the states on free atoms' orbitals, made orthogonal by Löwdin's method, and our own script averages over energy, so counts and shares are approximate.", "A shell's centre is the mean energy of the middle 80% of its filled states, over all its element's atoms, and its marks are the means around their 10% and 90% points. Its count includes its share of the bonds, so a formally empty shell has one too.", "Energies are from the valence-band top, and states are counted down to −12 eV, or −17 for Pa 6d, Te 5s and Te 5p. A shell may have gaps between its marks, so its centre is a mean and needn't be a level. Weight in a distant band can pull a mark far out, and the centre too.", "In reality the 5f states of Pa are much changed by spin–orbit coupling and by correlation, which are left out, so their figures are only a rough guide.", "The shares of the highest filled and the lowest empty state are means over any states that are degenerate with them. Those within 0.3 eV can differ, since a flatter band nearby can outweigh that state.", "The rest of the states lies in shells that aren't named, such as most elements' outer s, or in no orbital, as between the atoms. Most metals' empty p shells aren't projected on, so their neighbours' counts and shares take in part of that weight.", "The d shell of Pa is wide enough to take in part of the neighbours' states, so its weight in the filled states can be too high.", "These states are calculated without spin–orbit coupling, which would split Te 5p.", "The remaining notes are on the crystal's structure and ground state.", "Few compounds of Pa have been made, so a missing competing phase is likelier than usual.", "Without spin–orbit coupling, a narrow gap in r²SCAN+rVV10 of a compound of Sb, Te, Hg or Tl can be too wide as well as too narrow.", "With spin–orbit coupling a gap in r²SCAN+rVV10 is usually too narrow, so it needn't be nearer the real one than the gap without."], "values": {"filled_shells": {"Pa 6d": {"electrons_per_atom": 2.9, "centre_eV": null, "lower_mark_eV": null, "upper_mark_eV": -1.1}, "Pa 5f": {"electrons_per_atom": 1.7, "centre_eV": -0.97, "lower_mark_eV": -2.3, "upper_mark_eV": -0.4}, "Te 5s": {"electrons_per_atom": 1.7, "centre_eV": -10.14, "lower_mark_eV": -10.7, "upper_mark_eV": -8.8}, "Te 5p": {"electrons_per_atom": 4.6, "centre_eV": -1.74, "lower_mark_eV": -3.2, "upper_mark_eV": -0.5}}, "shares_within_0.3_eV_of_the_valence_band_top_percent": {"Te 5p": 84, "Pa 5f": 11, "Pa 6d": 3, "Te 5s": 1, "the rest": 2}, "shares_within_0.3_eV_of_the_conduction_band_bottom_percent": {"Pa 5f": 93, "Te 5p": 3, "Pa 6d": 3, "the rest": 1}, "shares_of_the_highest_filled_state_percent": {"Te 5p": 91, "Pa 5f": 6, "Pa 6d": 2, "the rest": 1}, "shares_of_the_lowest_empty_state_percent": {"Pa 5f": 89, "Pa 6d": 6, "Te 5p": 2, "Te 5s": 1, "the rest": 2}}, "structure": {"cell": {"a": 7.339, "b": 8.55, "c": 7.415, "beta": 109.92}, "sites": [["Li", "2e", 0, 0.1155, 0.25], ["Li", "2e", 0, 0.6366, 0.25], ["Li", "2f", 0.5, 0.8842, 0.25], ["Pa", "2f", 0.5, 0.3547, 0.25], ["Te", "4g", 0.2432, 0.1231, 0.0025], ["Te", "4g", 0.2548, 0.3829, 0.501]], "relaxed_in": "r²SCAN+rVV10", "starting_structure": "a calculated one from the Alexandria database"}, "ground_state": {"method": "r²SCAN+rVV10", "program": "our DFT code", "energy_above_hull_meV_per_atom": 20, "magnetic_order": "none"}, "notes_on_the_results": {"notes": ["Part of Pa 6d lies far down, among the s bands, which pull its lower mark down to −10.3 eV, and can pull its centre too, which comes out at −3.24 eV, so neither is given as a value."]}, "run_times": {"this_property": ["Our DFT code, r²SCAN+rVV10 single point with density of states (16 atoms, 48 k-points, 448-point k-mesh for the density of states): 1.8 min on 16 vCPUs (Intel Xeon)."]}}